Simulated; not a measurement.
{"material": "amorphous Mo₅₀Si₅₀", "nominal_atomic_percent": {"Mo": 50.0, "Si": 50.0}, "how_its_cells_were_made": "The learned potential PET-MAD-S 1.6 cooled 6 melts of about 100 atoms (starting temperature 2000 to 2300 K) at 22 to 25 K/ps, with its pressure corrected to DFT's, to 45% of their starting temperature, and then to 300 K in a few ps. VASP, in r²SCAN at one k-point, without spin, then relaxed each glass's atoms and volume at 0 K. So fast a quench leaves more disorder than a real glass has, and the composition may really crystallise or unmix.", "cell": "Number 3 of 6. One cell's values scatter about the glass's.", "atoms_in_the_cell": {"Mo": 50, "Si": 50}, "structure": {"method": "A learned potential's quench, relaxed in r²SCAN by VASP.", "cubic_cell_side_angstrom": 11.345, "positions_angstrom": {"Mo": [[2.58, 4.05, 0.98], [10.88, 8.69, 7.85], [1.19, 6.8, 5.64], [3.65, 2.07, 3.61], [1.61, 8.23, 10.4], [6.38, 6.94, 9.08], [8.19, 8.05, 6.5], [9.59, 10.76, 5.4], [9.75, 9.25, 10.84], [5.29, 1.49, 6.43], [4.82, 4.34, 10.7], [3.88, 8.6, 8.62], [1.35, 1.3, 1.46], [8.63, 6.59, 11.06], [4.56, 6.23, 1.95], [10.55, 4.25, 6.17], [7.84, 0.02, 3.14], [6.78, 2.97, 4.06], [3.05, 0.61, 8.13], [10.43, 0.09, 8.51], [9.98, 0.51, 0.76], [0.5, 1.87, 4.61], [8.37, 5.77, 4.4], [2.16, 4.14, 5.3], [8.85, 5.7, 8.2], [5.78, 7.48, 4.63], [1.59, 5.98, 2.71], [6.59, 10.3, 5.73], [10.87, 6.68, 9.81], [3.52, 3.59, 7.79], [10.83, 3.45, 1.96], [6.04, 1.46, 1.74], [2.22, 9.6, 6.12], [9.02, 3.0, 8.2], [5.91, 10.97, 8.92], [7.21, 2.19, 10.57], [3.71, 10.82, 2.28], [7.11, 4.5, 1.37], [4.83, 8.85, 11.29], [10.22, 7.67, 3.72], [6.12, 4.08, 8.0], [2.48, 8.51, 1.45], [2.92, 10.82, 10.68], [0.85, 2.5, 7.64], [2.69, 2.4, 10.07], [1.91, 5.16, 9.69], [10.99, 7.79, 1.28], [7.37, 8.16, 1.84], [9.54, 4.03, 11.06], [0.52, 10.38, 3.07]], "Si": [[0.54, 3.09, 11.04], [0.82, 0.76, 10.12], [7.12, 1.59, 8.0], [1.4, 5.04, 7.36], [5.3, 0.14, 11.19], [1.44, 10.06, 8.65], [9.48, 9.74, 2.08], [6.67, 6.01, 6.51], [7.71, 1.17, 5.45], [6.17, 10.3, 1.65], [2.82, 1.87, 6.01], [7.91, 3.89, 6.12], [3.59, 5.97, 4.34], [2.96, 6.42, 0.18], [4.3, 9.63, 4.6], [4.71, 3.78, 5.45], [4.46, 10.41, 6.9], [9.38, 5.79, 1.99], [8.42, 2.37, 1.77], [7.94, 8.91, 4.13], [11.31, 9.07, 5.4], [4.84, 8.57, 2.56], [4.15, 5.88, 8.79], [7.3, 4.67, 10.11], [8.34, 10.34, 7.61], [9.72, 1.8, 10.09], [4.85, 3.71, 2.11], [1.71, 7.35, 8.05], [5.78, 8.33, 7.06], [1.58, 8.28, 3.73], [7.22, 8.93, 10.64], [11.05, 5.16, 4.01], [5.01, 2.01, 9.2], [10.05, 1.64, 6.46], [6.07, 5.26, 3.64], [0.41, 5.52, 0.52], [0.71, 0.18, 6.48], [5.5, 0.44, 4.03], [1.65, 3.42, 3.1], [10.16, 6.66, 6.23], [3.64, 7.6, 6.17], [8.27, 11.15, 9.98], [2.34, 0.02, 4.32], [6.13, 6.55, 0.12], [8.7, 8.07, 8.94], [10.96, 4.34, 8.89], [10.16, 0.88, 3.19], [9.37, 3.37, 4.04], [3.72, 1.65, 0.84], [0.7, 10.21, 0.56]]}}, "density": {"method": "The volume that VASP's r²SCAN gave after the learned potential's quench.", "known_error": "Against 31 measured amorphous metals it was 3% high on average, and its root-mean-square error in a change was 9%.", "g_per_cm3": 7.05}, "resistivity": {"method": "Calculated by the Kubo–Greenwood formula, in r²SCAN without spin, by our plane-wave PAW DFT code, at 500 eV on a shifted 3×3×3 mesh. The formula's delta function is broadened to a half-width of 0.1 eV at 1/e of its height. The conductivity is averaged over the axes. The structure is VASP's relaxed one, with no thermal motion, so the temperature enters only by the Fermi function. Spin–orbit coupling, localisation beyond the cell, and a real sample's impurities, voids and surfaces are left out.", "known_error": "It narrowly missed our bar on 93 measured amorphous metals with under 40% of Mn, Fe and Co. It was about 10% low on average, and the root-mean-square error of the logarithm was 26% (32% among films), against 53% for one constant. By a split made afterwards, the 71 that are based on transition metals give 21% against 28%, with 83% of clearly different pairs in the right order, where our bar is 85%. All ten that measure over 300 µΩ cm came out at 0.4 to 0.7 of that. Only one of the 93 held nitrogen, and none was a boride or phosphide of an early transition metal.", "cautions": ["Some of these results are doubtful; see the notes after them."], "at_300_k_microohm_cm": 263.0, "at_other_broadenings_microohm_cm": {"0.05 eV": 311.0, "0.2 eV": 245.0, "0.4 eV": 226.0}, "notes_on_the_results": {"cautions": ["In this cell, the program found no broadening at which the conductivity is level at 300 K.", "The ten checked alloys that were calculated at over 200 µΩ cm came out at 0.5 to 1.4 of their measured values, and mostly too low."]}}, "density_of_states": {"method": "Our sums over the same levels, in r²SCAN without spin, by our plane-wave PAW DFT code, each broadened by exp(−x²/s²) with s = 0.15 eV, and counting both spins.", "known_error": "It wasn't checked against measurements. A measured Sommerfeld coefficient is larger than the bare one, by the electrons' coupling to vibrations and spins.", "at_the_fermi_level_per_ev_and_atom": 0.5}, "run_times": ["r²SCAN ground state and Kubo–Greenwood sums in our DFT code (100 atoms): 170 s on 16 vCPUs (AMD EPYC)."]}